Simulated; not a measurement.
{"formula": "CrAu8Al2", "space_group": "C2/m", "property": "orbital make-up of the electronic states", "method": {"name": "r²SCAN, with Löwdin's projections of the states", "program": "our DFT code", "known_error": "In our tests on 61 crystals, our DFT code and VASP agreed within 0.05 eV on a centre and 1 point on a share nine times in ten, but another choice of orbitals often changes a share by 10 to 60% of itself, and typically moves a centre by 0.1 eV, or by 0.3 for an early metal's d and 0.7 for a metal's p."}, "notes": ["Our DFT code projects the states on free atoms' orbitals, made orthogonal by Löwdin's method, and our own script averages over energy, so counts and shares are approximate.", "A shell's centre is the mean energy of the middle 80% of its filled states, over all its element's atoms, and its marks are the means around their 10% and 90% points. Its count includes its share of the bonds, so a formally empty shell has one too.", "Energies are from the Fermi level, and states are counted down to −12 eV, or −17 for Cr 3d and Al 3p. A shell may have gaps between its marks, so its centre is a mean and needn't be a level. Weight in a distant band can pull a mark far out, and the centre too.", "Densities of states are of both spins, and are converged to about 5%, except beside narrow peaks and in dips. Those at the Fermi level are averaged over about 0.1 eV, so beside a steep edge they take in its tail.", "These states are calculated without spin–orbit coupling, which would split Au 5d.", "The remaining notes are on the crystal's structure and ground state.", "r²SCAN puts the magnetic metals Cr, Fe and Co too low in energy beside many of their compounds, so one that has been made can seem unstable, most of all where that element is among its competing phases.", "r²SCAN can give a metal moments that are too large, or that the real one lacks, and can choose the wrong order."], "caution": "Some of these results are doubtful; see the notes after them.", "values": {"filled_shells": {"Cr 3d": {"electrons_per_atom": 5.0, "centre_eV": -1.47, "lower_mark_eV": -4.7, "upper_mark_eV": -0.5}, "Au 5d": {"electrons_per_atom": 9.7, "centre_eV": -5.04, "lower_mark_eV": -6.9, "upper_mark_eV": -3.1}, "Al 3p": {"electrons_per_atom": 2.5, "centre_eV": -4.77, "lower_mark_eV": -8.3, "upper_mark_eV": -0.8}}, "states_at_the_fermi_level_per_eV_per_atom": 0.29, "mean_states_per_eV_per_atom_in_ranges_from_the_fermi_level": {"−1.5 to 0 eV": 0.46, "−0.3 to 0 eV": 0.3, "0 to 0.3 eV": 0.28, "0 to 1.5 eV": 0.29}, "shares_at_the_fermi_level_percent": {"Al 3p": 20, "Au 5d": 19, "Cr 3d": 18, "the rest": 43}, "states_at_the_fermi_level_per_eV_per_atom_of_its_element": {"Cr 3d": 0.57, "Au 5d": 0.078, "Al 3p": 0.32}}, "structure": {"cell": {"a": 14.437, "b": 4.099, "c": 6.625, "beta": 109.46}, "sites": [["Cr", "2a", 0, 0, 0], ["Au", "4i", 0.1081, 0, 0.4631], ["Au", "4i", 0.177, 0, 0.923], ["Au", "4i", 0.3502, 0, 0.7864], ["Au", "4i", 0.4594, 0, 0.2692], ["Al", "4i", 0.2815, 0, 0.3394]], "relaxed_in": "r²SCAN", "starting_structure": "a calculated one from the Alexandria database"}, "ground_state": {"method": "r²SCAN", "program": "our DFT code", "energy_above_hull_meV_per_atom": 27, "magnetic_order": "ferromagnetic"}, "notes_on_the_results": {"notes": ["Within 1.5 eV of the Fermi level the density of states, per eV and atom and averaged over about 0.1 eV, is highest (0.65) at −0.85 eV. Within 1.5 eV of the Fermi level it is lowest (0.26) at +0.40 eV.", "The rest of the states lies in shells that aren't named, such as most elements' outer s, or in no orbital, as between the atoms. At the Fermi level it is so large that the named shells are a poor description. Most metals' empty p shells aren't projected on, so their neighbours' counts and shares take in part of that weight."]}, "run_times": {"this_property": ["Our DFT code, r²SCAN single point with density of states (11 atoms, 486 k-points, 3,179-point k-mesh for the density of states, spin-polarised): 3.9 min on 16 vCPUs (AMD EPYC)."]}}